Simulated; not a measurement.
{"formula": "Al3RhS6", "space_group": "R-3", "property": "dielectric response", "method": {"name": "r²SCAN perturbation theory, at 0 K", "program": "dft", "known_error": "In our tests against measurements, in r²SCAN, electronic permittivities over 5, in transition metals' compounds, were typically 16% too high (12 crystals), and static ones under 20 in those compounds were 13% off (10, mostly measured at room temperature)."}, "notes": ["In our tests on crystals that have gaps under 1.5 eV and no Pb or Bi, the electronic permittivity was up to 40% off.", "The indices and the reflectance, at normal incidence, hold well below the gap and above the vibrations, and the polarisability is by Clausius and Mossotti's relation. A single permittivity is a mean over directions, and the single index and the reflectance follow from the mean electronic permittivity. The principal indices are listed lowest first, and the birefringence is their spread.", "Tensors have x along a and y in the plane of a and b, and a Born tensor is that of the atom at its site's listed position, with a row for each direction of the field. An element's sites are numbered in the structure's order.", "The listed frequencies are harmonic, at Γ and transverse, with each degenerate set given once. Stability away from Γ wasn't calculated.", "The remaining notes are on the crystal's structure and ground state.", "The gap in r²SCAN is typically 20 to 30% too narrow, by our tests."], "caution": "Some of these results are doubtful; see the notes after them.", "structure": {"cell": {"a": 6.007, "c": 16.823}, "sites": [["Al", "3a", 0, 0, 0], ["Al", "6c", 0, 0, 0.3194], ["Rh", "3b", 0, 0, 0.5], ["S", "18f", 0.0122, 0.3204, 0.5883]], "relaxed_in": "r²SCAN", "starting_structure": "a calculated one from the Alexandria database"}, "values": {"static_permittivity": 15.6, "electronic_permittivity": 9.59, "ionic_permittivity": 6.05, "refractive_index": 3.1, "principal_refractive_indices": [2.925, 2.925, 3.416], "birefringence": 0.491, "reflectance_below_the_gap": 0.262, "electronic_polarisability_Å3_per_formula_unit": 31.0, "static_permittivity_tensor": [[15.7, 0, 0], [0, 15.7, 0], [0, 0, 15.5]], "electronic_permittivity_tensor": [[8.56, 0, 0], [0, 8.56, 0], [0, 0, 11.7]], "born_charges_e": [{"site": "Al1", "mean": 3.66, "tensor": [[3.79, -1.44, 0], [1.44, 3.79, 0], [0, 0, 3.39]]}, {"site": "Al2", "mean": 3.22, "tensor": [[3.34, 0.73, 0], [-0.73, 3.34, 0], [0, 0, 2.96]]}, {"site": "Rh", "mean": 0.88, "tensor": [[0.65, -0.31, 0], [0.31, 0.65, 0], [0, 0, 1.34]]}, {"site": "S", "mean": -1.83, "tensor": [[-1.86, 0.37, 0.16], [0.27, -1.85, -0.53], [0.14, -0.79, -1.77]]}], "infrared_active_frequencies_cm-1": [155, 164, 206, 212, 293, 331, 339, 361, 377, 379], "permittivity_that_each_adds": [0.01, 0.4, 1.89, 0.06, 0.22, 0.14, 0.01, 2.22, 1.05, 0.06], "other_optical_frequencies_cm-1": [182, 200, 256, 289, 314, 314, 388, 398], "highest_polar_longitudinal_frequency_cm-1": 438}, "ground_state": {"method": "r²SCAN", "program": "dft", "energy_above_hull_meV_per_atom": 81, "magnetic_order": "none"}, "notes_on_the_results": {"notes": ["The k-mesh may be coarse for the vibrations. It wasn't refined further, since a small error in their forces would change the static permittivity by under 4%.", "The least direct gap is only 1.32 eV in r²SCAN, whose gaps are usually too narrow, so the electronic permittivity and the figures that grow with it may be too large. In our tests r²SCAN's ε∞ was 7% above measurement in GaAs, but 29% in Cu₂O, whose band edge has d states.", "Of the 6.05 that the ions add to the mean permittivity, 2.22 comes from the vibration at 361 cm⁻¹ (kinetic energy 58% S and 32% Al), 1.89 from that at 206 cm⁻¹ (39% Al, 32% S and 29% Rh) and 1.05 from that at 377 cm⁻¹ (70% Al and 30% S). The lowest vibration that adds 0.1 or more is at 164 cm⁻¹ (59% S, 27% Rh and 14% Al), and adds 0.40. The polar vibrations' mean frequency, weighted by what each adds and taken over inverse squares, is 260 cm⁻¹.", "The lowest optical vibration's kinetic energy is 65% Al and 31% S, and the highest one's 62% S and 38% Al.", "The structure's symmetry forbids piezoelectricity."]}, "run_times": {"this_property": ["r²SCAN DFPT Γ-point phonons, permittivity and Born charges with their ground state (10 atoms, 5×5×5 k-mesh, further k-points of its own for the field's response): 35 s on 16 vCPUs (Intel Xeon)."]}}